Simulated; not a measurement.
{"formula": "SrYZn4", "space_group": "P6/mmm", "property": "electric field gradients and quadrupole couplings", "method": {"name": "r²SCAN", "program": "dft", "known_error": "In our tests on 74 crystals, 83 quadrupole couplings of various elements lay typically 10% from the measured ones, and within 25% four times in five, though small ones can be far off."}, "notes": ["The gradients are for atoms at rest. Vzz is the tensor's principal value of largest size. A coupling is the size of eQVzz/h, for the isotope's tabulated quadrupole moment Q (Stone, IAEA, INDC(NDS)-0833, 2021)."], "caution": "Some of these results are doubtful; see the notes after them.", "values": {"sites": {"Sr": {"Vzz_1e21_V_per_m2": -5.86, "asymmetry": 0.0, "isotope": "87Sr", "quadrupole_coupling_size_MHz": 43.2, "highest_NQR_line_MHz": 7.2}, "Y": {"Vzz_1e21_V_per_m2": 2.38, "asymmetry": 0.0}, "Zn": {"Vzz_1e21_V_per_m2": 7.36, "asymmetry": 0.0, "Vzz_axis": "along c", "isotope": "67Zn", "quadrupole_coupling_size_MHz": 21.7, "highest_NQR_line_MHz": 6.52}}}, "structure": {"cell": {"a": 4.535, "c": 7.534}, "sites": [["Sr", "1a", 0, 0, 0], ["Y", "1b", 0, 0, 0.5], ["Zn", "4h", "1/3", "2/3", 0.3033]], "relaxed_in": "r²SCAN", "starting_structure": "a guess, made by putting other elements into another crystal's structure, and relaxing or resizing it with learned potentials"}, "ground_state": {"method": "r²SCAN", "program": "dft", "energy_above_hull_meV_per_atom": 0, "magnetic_order": "none"}, "notes_on_the_results": {"notes": ["At Sr and Y, a coarser mesh of k-points may change the gradient by up to a quarter, or by 0.04 × 10²¹ V/m² where it is small."]}, "run_times": {"this_property": ["r²SCAN single point with electric field gradients, 2 runs (6 atoms): 9 s (1,764 k-points) and 15 s (3,564 k-points) on 4 vCPUs (AMD EPYC)."]}}